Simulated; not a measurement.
{"title": "Co-reactant's ligand exchange, on hydroxylated bixbyite In₂O₃(111), with 3.4 bridging OH per nm²: first Sn(tBu)(NMe₂)₃ binds at O–H and loses NMe₂ as HNMe₂; and in this step H₂O replaces the grafted group's NMe₂ with OH, releasing HNMe₂", "sort": "co-reactant's ligand exchange", "process": "Steps of this sort occur in a co-reactant's half-cycle of atomic layer deposition. These molecules and this surface are one of many combinations that were calculated for comparison, and need not be a working process.", "equation": "O–Sn(tBu)(NMe₂)₂* + H₂O → O–Sn(tBu)(NMe₂)(OH)* + HNMe₂", "notation": "A star marks what is bound to the surface. The atoms before a grafted atom count the surface's hydrogens that its ligands have taken, and it may be bonded to more. tBu is tert-butyl and NMe₂ is dimethylamido.", "surface": "hydroxylated bixbyite In₂O₃(111), with 3.4 bridging OH per nm², carrying the product of O–H* + Sn(tBu)(NMe₂)₃ → O–Sn(tBu)(NMe₂)₂* + HNMe₂. Its Sn atom is bonded to one O of the face's own", "molecules": ["Sn(tBu)(NMe₂)₃, (tert-butyl)tris(dimethylamido)tin", "H₂O, water", "HNMe₂, dimethylamine"], "series": [{"series": "on several surfaces: first Sn(tBu)(NMe₂)₃ binds at X–H and loses NMe₂ as HNMe₂; and in this step H₂O replaces the grafted group's NMe₂ with OH, releasing HNMe₂", "what_changes": "the surface", "here": "hydroxylated bixbyite In₂O₃(111), with 3.4 bridging OH per nm²"}, {"series": "on hydroxylated bixbyite In₂O₃(111), with 3.4 bridging OH per nm²: first a precursor of Sn binds at O–H and loses NMe₂ as HNMe₂; and in this step H₂O replaces the grafted group's NMe₂ with OH, releasing HNMe₂", "what_changes": "the rest of the precursor", "here": "Sn(tBu)(NMe₂)₃"}], "method": {"slab": "The slab was cut from the bulk crystal, with 3 trilayers, of which the lowest is held. Water was split on it, at places that were sought with the learned potential PET-MAD and ranked in r²SCAN+rVV10. Its back has the same ending, which is held too. The cell has r²SCAN+rVV10's own lattice constants. For this record DFT relaxed all but the 49 held atoms of the slab's 169 (In₄₈SnC₈H₃₂N₂O₇₈), in a periodic cell of 14.32 by 14.32 Å at 120° (1.78 nm²) that is 27.5 Å high.", "dft": "Plane-wave PAW DFT in our DFT code, with a cutoff of 540 eV (around which the plane waves fade out), the Γ point alone, Gaussian smearing of 0.01 eV and a dipole correction. Each gas is one molecule in a box, at the same cutoff. Structures were converged on r²SCAN+rVV10's own forces, to 0.03 eV/Å unless a doubt says otherwise, by our optimiser, in which a learned potential only chooses the next point. Each energy is then a single point with a search for lower electronic states, magnetic ones included. The values in HSE06-D3(BJ), rev-vdW-DF2, RPBE and ωB97M-V are such single points on r²SCAN+rVV10's structures, and not those methods' own minima or saddles. RPBE has no dispersion term, so can put a state that dispersion binds, as it does a large adsorbed molecule, far too high.", "search": "Paths were searched with the potential PET-MAD (PET-MAD-S 1.6, learned from r²SCAN without spin), with D3(BJ) added. From 2 choices of reacting atoms it relaxed 201 poses with the bonds half made, tried to climb from 13 of them to saddles, and drove the bonds from 20 other starts, and found 19 paths, repeats included. A second learned potential made 129 further searches for saddles and relaxed 200 poses of the adsorbed gas. 6 of the lowest paths were then tried in DFT. The record gives one that runs downhill from the gas if there is one, and otherwise the lowest, preferring those without side reactions. Each saddle has a negative curvature in DFT, and was followed down on both sides. A lower path, or another reaction altogether, may exist. Any barrier between the gas and the path's start wasn't searched for in DFT.", "zero_point_terms": "They are harmonic, from the vibrations of 16 atoms at and around the reacting bonds, with all the others held. Each is for r²SCAN+rVV10's own states, and needn't suit a method whose value is between others. None is given for a value whose free molecule isn't wholly among those atoms.", "warnings": "The optimiser's points go through the program's interface for dynamics, which can warn of a trajectory's energy whenever the search jumps to an unrelated structure. A real change of electronic state at a given structure shows against its single point, and is then listed as a doubt."}, "known_errors": ["This sort of step missed our check against measurements. Against 4 measured apparent activation energies, of silanes with silica's OH and of water with Al–CH₃, with zero-point terms added, r²SCAN+rVV10 was off by 0.27 eV on average (31% of their mean size), and too low in 2. On the same structures the error was 0.26 eV (30%) in HSE06-D3(BJ), 0.28 eV (33%) in rev-vdW-DF2, 0.48 eV (56%) in RPBE. Of 5 differences over 0.3 eV between those cases, r²SCAN+rVV10 had the right sign in 3, and was off by 0.45 eV (55%) on average. One reference was measured in supercritical CO₂, and one is our slope through two measured rates. No barrier of a metal precursor, or on a nitride, was checked. As a rough test of energies, one molecule's ligand exchanges in r²SCAN+rVV10 released this share of a whole cycle's measured heat, which includes the film's condensation: 72% for Al₂O₃.", "In 97 random steps of this kind, searched with one potential, a second search with twice the tries found a path more than 0.1 eV lower, or one with no barrier, in 16, where barriers averaged 0.9 eV. Three slower ones hadn't ended, and neither search can find a mechanism that wasn't among its routes.", "On our structures, mostly of non-metals, VASP's single points repeated 133 of r²SCAN+rVV10's barriers to 0.008 eV on average (1% of their mean size), and 159 reaction energies to 0.012 eV (1%). A finer k-mesh moved such values by under 0.01 eV on average (under 1%), and by 0.17 eV at most.", "Energies are electronic ones, extrapolated to no smearing, with no zero-point, thermal or entropy terms and no spin–orbit coupling. They hold for this slab and coverage, and the slab's size wasn't varied for this case."], "doubts": ["Some of these results are doubtful; see the notes after them."], "reacting_bonds": {"site_and_mechanism": "at the grafted Sn, with the molecule's hydrogen going straight to the NMe₂", "bonds_to_form": ["H171–N162", "Sn138–O170"], "bonds_to_break": ["O170–H171"], "bonds_free_to_break_or_stay": ["In114–N162", "Sn138–N162"]}, "outcome": "One saddle was found on the path. The path's largest rise is from the path's end to the products apart.", "values": [{"quantity": "barrier", "definition": "The energy of the saddle less that of the adsorbed complex. The path itself starts 0.67 eV above the latter, and no barrier between those two was calculated.", "eV": {"r²SCAN+rVV10": 0.95, "HSE06-D3(BJ)": 0.99, "rev-vdW-DF2": 0.89, "RPBE": 0.68, "ωB97M-V": 1.11}, "agreement": "The slab's 4 methods with dispersion span 0.22 eV, or 23% of r²SCAN+rVV10's value.", "zero_point_term_to_add_eV": {"r²SCAN+rVV10": -0.02}}, {"quantity": "saddle's energy from the gas", "definition": "The energy of the saddle less that of the reactants apart. It's negative where the saddle lies below the gas's level.", "eV": {"r²SCAN+rVV10": 0.15, "HSE06-D3(BJ)": 0.24, "rev-vdW-DF2": 0.16, "RPBE": 0.3, "ωB97M-V": 0.37}, "agreement": "The slab's 4 methods with dispersion agree on the sign, and span 0.22 eV, or 147% of r²SCAN+rVV10's value. RPBE, without dispersion, has the same sign as r²SCAN+rVV10.", "zero_point_term_to_add_eV": {"r²SCAN+rVV10": 0.06}}, {"quantity": "reverse barrier", "definition": "The energy of the saddle less that of the path's end.", "eV": {"r²SCAN+rVV10": 1.44, "HSE06-D3(BJ)": 1.39, "rev-vdW-DF2": 1.27, "RPBE": 1.0, "ωB97M-V": 1.51}, "agreement": "The slab's 4 methods with dispersion span 0.24 eV, or 17% of r²SCAN+rVV10's value.", "zero_point_term_to_add_eV": {"r²SCAN+rVV10": -0.1}}, {"quantity": "largest rise", "definition": "Each method's own largest rise from one state to a later one, between the reactants and the products, among the states that it calculated. In r²SCAN+rVV10 it's from the path's end to the products apart.", "eV": {"r²SCAN+rVV10": 1.11, "HSE06-D3(BJ)": 1.05, "rev-vdW-DF2": 0.95, "RPBE": 0.68, "ωB97M-V": 1.11}, "agreement": "The slab's 4 methods with dispersion span 0.16 eV, or 14% of r²SCAN+rVV10's value."}, {"quantity": "adsorption energy", "definition": "The energy of the adsorbed complex less that of the reactants apart. It's negative where the gas binds, before it reacts. Only places near the reacting sites were searched.", "eV": {"r²SCAN+rVV10": -0.8, "HSE06-D3(BJ)": -0.75, "rev-vdW-DF2": -0.73, "RPBE": -0.38, "ωB97M-V": -0.74}, "agreement": "The slab's 4 methods with dispersion agree on the sign, and span 0.07 eV, or 9% of r²SCAN+rVV10's value. RPBE, without dispersion, has the same sign as r²SCAN+rVV10.", "zero_point_term_to_add_eV": {"r²SCAN+rVV10": 0.08}}, {"quantity": "reaction energy", "definition": "The energy of the products apart less that of the reactants apart. It's negative where the step releases energy. The surface after was relaxed from this path's end, and may not be in its lowest form.", "eV": {"r²SCAN+rVV10": -0.18, "HSE06-D3(BJ)": -0.11, "rev-vdW-DF2": -0.16, "RPBE": -0.81, "ωB97M-V": -0.06}, "agreement": "The slab's 4 methods with dispersion agree on the sign, and span 0.12 eV, or 67% of r²SCAN+rVV10's value. RPBE, without dispersion, has the same sign as r²SCAN+rVV10."}, {"quantity": "reaction energy to the lowest product found", "definition": "The same equation's energy, to the lowest product of a separate search over sites and conformers, which a learned potential proposed and DFT relaxed. No path to that product was calculated. This case's series take this value. Its route or site, before it relaxed: at the grafted Sn, with the molecule's hydrogen going straight to the NMe₂. In it In109 is bonded to O118, O95, O84, O122, O170 and O99; Sn138 is bonded to O130, O170, N162 and C140; O170 is bonded to H172, Sn138 and In109.", "eV": {"r²SCAN+rVV10": -0.24, "HSE06-D3(BJ)": -0.16, "rev-vdW-DF2": -0.22, "RPBE": -0.92, "ωB97M-V": -0.16}, "agreement": "The slab's 4 methods with dispersion agree on the sign, and span 0.08 eV, or 33% of r²SCAN+rVV10's value. RPBE, without dispersion, has the same sign as r²SCAN+rVV10."}, {"quantity": "reaction energy before anything leaves", "definition": "The energy of the path's end less that of the reactants apart.", "eV": {"r²SCAN+rVV10": -1.29, "HSE06-D3(BJ)": -1.15, "rev-vdW-DF2": -1.11, "RPBE": -0.69, "ωB97M-V": -1.14}, "agreement": "The slab's 4 methods with dispersion agree on the sign, and span 0.18 eV, or 14% of r²SCAN+rVV10's value. RPBE, without dispersion, has the same sign as r²SCAN+rVV10.", "zero_point_term_to_add_eV": {"r²SCAN+rVV10": 0.16}}, {"quantity": "desorption energy of what leaves", "definition": "The energy of the products apart less that of the path's end. It includes the surface's relaxation afterwards, and no barrier to it was searched for.", "eV": {"r²SCAN+rVV10": 1.11, "HSE06-D3(BJ)": 1.05, "rev-vdW-DF2": 0.95, "RPBE": -0.11, "ωB97M-V": 1.08}, "agreement": "The slab's 4 methods with dispersion agree on the sign, and span 0.16 eV, or 14% of r²SCAN+rVV10's value. RPBE, without dispersion, has the opposite sign to r²SCAN+rVV10."}], "rate_constants": {"about": "log₁₀ of rates in s⁻¹ over one saddle at one site, by harmonic transition-state theory. Each takes its method's energies, and r²SCAN+rVV10's quantum vibrations of the atoms that the zero-point terms cover, with those under 50 cm⁻¹ raised to that. The spread is that of the methods with dispersion. It isn't the whole error, since tunnelling, other paths, anharmonic motion and the other atoms' entropy are left out. None is given where a barrier is too low for the theory, or from a molecule that the method binds by under 3kT. They haven't been checked against measurements, and aren't rates of growth or etching.", "tables": [{"of": "From the gas over the saddle. It's for a free site and an ideal gas at 1 Torr, and holds while adsorbed molecules mostly desorb again. None is given where they would mostly fill the site.", "rates": [{"celsius": 100, "log10_per_second": {"r²SCAN+rVV10": -0.7, "HSE06-D3(BJ)": -1.9, "rev-vdW-DF2": -0.8, "RPBE": -2.8, "ωB97M-V": -3.7}, "spread_in_decades": 3.0}, {"celsius": 200, "log10_per_second": {"r²SCAN+rVV10": -0.3, "HSE06-D3(BJ)": -1.2, "rev-vdW-DF2": -0.3, "RPBE": -1.9, "ωB97M-V": -2.6}, "spread_in_decades": 2.3}, {"celsius": 300, "log10_per_second": {"r²SCAN+rVV10": 0.1, "HSE06-D3(BJ)": -0.7, "rev-vdW-DF2": 0.0, "RPBE": -1.3, "ωB97M-V": -1.9}, "spread_in_decades": 2.0}, {"celsius": 400, "log10_per_second": {"r²SCAN+rVV10": 0.3, "HSE06-D3(BJ)": -0.4, "rev-vdW-DF2": 0.2, "RPBE": -0.9, "ωB97M-V": -1.3}, "spread_in_decades": 1.6}]}, {"of": "From the adsorbed complex over the saddle. The molecule can desorb instead, so this doesn't rank gases by how readily they react. Another stretch of the step rises by more than this barrier, so the whole step can be slower.", "rates": [{"celsius": 100, "log10_per_second": {"r²SCAN+rVV10": -0.7, "HSE06-D3(BJ)": -1.2, "rev-vdW-DF2": 0.2, "RPBE": 3.0, "ωB97M-V": -2.7}, "spread_in_decades": 2.9}, {"celsius": 200, "log10_per_second": {"r²SCAN+rVV10": 1.9, "HSE06-D3(BJ)": 1.5, "rev-vdW-DF2": 2.6, "RPBE": 4.8, "ωB97M-V": 0.3}, "spread_in_decades": 2.3}, {"celsius": 300, "log10_per_second": {"r²SCAN+rVV10": 3.6, "HSE06-D3(BJ)": 3.3, "rev-vdW-DF2": 4.1, "RPBE": 6.0, "ωB97M-V": 2.3}, "spread_in_decades": 1.8}, {"celsius": 400, "log10_per_second": {"r²SCAN+rVV10": 4.8, "HSE06-D3(BJ)": 4.5, "rev-vdW-DF2": 5.2, "RPBE": 6.8, "ωB97M-V": 3.6}, "spread_in_decades": 1.6}]}, {"of": "Backwards from the path's end over the saddle. The molecule can desorb instead, so this doesn't rank gases by how readily they react.", "rates": [{"celsius": 100, "log10_per_second": {"r²SCAN+rVV10": -5.2, "HSE06-D3(BJ)": -4.5, "rev-vdW-DF2": -2.9, "RPBE": null, "ωB97M-V": -6.2}, "spread_in_decades": 3.3}, {"celsius": 200, "log10_per_second": {"r²SCAN+rVV10": -1.3, "HSE06-D3(BJ)": -0.8, "rev-vdW-DF2": 0.5, "RPBE": null, "ωB97M-V": -2.0}, "spread_in_decades": 2.5}, {"celsius": 300, "log10_per_second": {"r²SCAN+rVV10": 1.3, "HSE06-D3(BJ)": 1.7, "rev-vdW-DF2": 2.8, "RPBE": null, "ωB97M-V": 0.6}, "spread_in_decades": 2.2}, {"celsius": 400, "log10_per_second": {"r²SCAN+rVV10": 3.1, "HSE06-D3(BJ)": 3.4, "rev-vdW-DF2": 4.3, "RPBE": null, "ωB97M-V": 2.5}, "spread_in_decades": 1.8}]}]}, "notes": ["The first path began above the adsorbed complex, and had its top at +0.31 eV from the reactants apart in r²SCAN+rVV10. So the potential also drove the step's bonds from that complex, and DFT tried the lowest of those paths. This record gives the second path. The first's last energy is +0.11 eV."], "states": {"about": "All of these are r²SCAN+rVV10's, unless a key names another method. An atom's number is its place in the cell, and a bonded neighbour is any atom within about 1.3 times the sum of the covalent radii, which at a saddle can be a mere contact. Energies count from the surface before the step, with any arriving gas far away. An imaginary wavenumber is from DFT's curvature along a direction that the optimiser's model gave, so its size is a lower limit. Stiff vibrations are the harmonic ones above 1300 cm⁻¹, of the atoms around the reacting bonds alone. A slab's gap and edges are those of the whole thin slab at its k-points, surface states and underside included, so they aren't the material's own. Where a molecule has no bound empty level, its LUMO is a state of its box. The dipole is the whole cell's, and is positive where its positive end is on top.", "in_order": [{"state": "the surface before the step", "is": "a minimum", "lengths_Å": {"In114–N162": 2.39, "Sn138–N162": 2.12}, "bonded_neighbours_Å": {"In114": "O124 2.13, O89 2.15, O123 2.16, O122 2.18, O95 2.39, N162 2.39", "Sn138": "O130 1.92, N162 2.12, N153 2.13, C140 2.21", "N162": "C161 1.47, C163 1.48, Sn138 2.12, In114 2.39"}, "bader_charges_e": {"In114": 1.92, "Sn138": 1.97, "N162": -1.18}, "gap_eV": {"r²SCAN+rVV10": 1.79, "HSE06-D3(BJ)": 2.67}, "band_edges_from_the_vacuum_eV": {"r²SCAN+rVV10": {"highest_filled": -5.23, "lowest_empty": -3.44}, "HSE06-D3(BJ)": {"highest_filled": -5.82, "lowest_empty": -3.16}}, "dipole_e_Å": 0.5}, {"state": "the arriving gas", "is": "a molecule of H₂O", "lengths_Å": {"O170–H171": 0.96}, "stiff_vibrations_per_cm": [1642, 3811, 3913], "bonded_neighbours_Å": {"O170": "H171 0.96, H172 0.96", "H171": "O170 0.96"}, "bader_charges_e": {"O170": -1.13, "H171": 0.57}, "homo_lumo_gap_eV": {"r²SCAN+rVV10": 7.22, "HSE06-D3(BJ)": 7.97}}, {"state": "the adsorbed complex", "is": "a minimum off the path, the lowest that was found with the gas whole, which may lie at another site", "energy_eV": -0.8, "lengths_Å": {"O170–H171": 1.01, "H171–O126": 1.65, "O170–H134": 1.97}, "stiff_vibrations_per_cm": [1658, 2948, 3859], "bonded_neighbours_Å": {"O126": "In113 2.17, In106 2.19, In117 2.19", "H134": "O129 0.97", "O170": "H172 0.96, H171 1.01", "H171": "O170 1.01"}, "bader_charges_e": {"O126": -1.28, "H134": 0.61, "O170": -1.23, "H171": 0.63, "sum over the atoms from the gas": -0.04}, "gap_eV": {"r²SCAN+rVV10": 1.78, "HSE06-D3(BJ)": 2.66}, "dipole_e_Å": 0.48}, {"state": "the path's start", "is": "a minimum", "energy_eV": -0.14, "lengths_Å": {"H171–N162": 1.66, "Sn138–O170": 3.8, "O170–H171": 1.01, "In114–N162": 4.32, "Sn138–N162": 2.08}, "other_bonds_since_the_reactants": "In114–O170 formed"}, {"state": "the saddle", "is": "a saddle", "energy_eV": 0.15, "lengths_Å": {"H171–N162": 1.14, "Sn138–O170": 2.99, "O170–H171": 1.34, "In114–N162": 4.34, "Sn138–N162": 2.19}, "angles_deg": {"O170–H171–N162": 157, "In114–N162–H171": 28, "Sn138–N162–H171": 91, "H171–O170–Sn138": 55, "N162–Sn138–O170": 53}, "imaginary_wavenumber_per_cm": 104, "stiff_vibrations_per_cm": [1585, 1793, 3628], "bonded_neighbours_Å": {"In114": "O124 2.14, O123 2.15, O170 2.16, O89 2.16, O122 2.27, O95 2.38", "Sn138": "O130 1.90, N153 2.12, N162 2.19, C140 2.21", "N162": "H171 1.14, C161 1.46, C163 1.47, Sn138 2.19", "O170": "H172 0.97, In114 2.16", "H171": "N162 1.14"}, "bader_charges_e": {"In114": 1.97, "Sn138": 1.98, "N162": -1.21, "O170": -1.27, "H171": 0.56}, "gap_eV": {"r²SCAN+rVV10": 1.76, "HSE06-D3(BJ)": 2.74}, "dipole_e_Å": 0.85}, {"state": "the path's end", "is": "a minimum", "energy_eV": -1.29, "lengths_Å": {"H171–N162": 1.05, "Sn138–O170": 2.03, "O170–H171": 2.54, "In114–N162": 3.8, "Sn138–N162": 2.43}, "stiff_vibrations_per_cm": [1370, 1557, 2892, 3225], "bonded_neighbours_Å": {"In114": "O89 2.13, O123 2.13, O124 2.14, O122 2.22, O170 2.30, O95 2.35", "Sn138": "O130 1.94, O170 2.03, C140 2.22, N153 2.23, N162 2.43", "N162": "H171 1.05, C163 1.46, C161 1.47, Sn138 2.43", "O170": "H172 0.99, Sn138 2.03, In114 2.30", "H171": "N162 1.05"}, "bader_charges_e": {"In114": 1.95, "Sn138": 2.09, "N162": -1.13, "O170": -1.27, "H171": 0.47}, "gap_eV": {"r²SCAN+rVV10": 1.61, "HSE06-D3(BJ)": 2.46}, "dipole_e_Å": 0.36, "other_bonds_since_the_reactants": "In114–O170 formed"}, {"state": "the surface after the step", "is": "a minimum", "lengths_Å": {"Sn138–O170": 2.01}, "stiff_vibrations_per_cm": [3076], "bonded_neighbours_Å": {"In114": "O124 2.11, O123 2.13, O89 2.13, O122 2.26, O170 2.29, O95 2.36", "Sn138": "O130 1.92, O170 2.01, N153 2.12, C140 2.18", "O170": "H172 1.00, Sn138 2.01, In114 2.29"}, "bader_charges_e": {"In114": 1.95, "Sn138": 2.05, "O170": -1.26}, "gap_eV": {"r²SCAN+rVV10": 1.79, "HSE06-D3(BJ)": 2.76}, "band_edges_from_the_vacuum_eV": {"r²SCAN+rVV10": {"highest_filled": -5.37, "lowest_empty": -3.58}, "HSE06-D3(BJ)": {"highest_filled": -6.06, "lowest_empty": -3.3}}, "dipole_e_Å": 0.37, "other_bonds_since_the_reactants": "In114–O170 formed"}, {"state": "the leaving gas", "is": "a molecule of C₂H₇N", "lengths_Å": {"H171–N162": 1.01}, "stiff_vibrations_per_cm": [1477, 3516], "bonded_neighbours_Å": {"N162": "H171 1.01, C163 1.45, C161 1.45", "H171": "N162 1.01"}, "bader_charges_e": {"N162": -1.03, "H171": 0.34}, "homo_lumo_gap_eV": {"r²SCAN+rVV10": 5.15, "HSE06-D3(BJ)": 5.61}}]}, "structures": {"about": "Positions in Å of the reacting groups and the atoms that hold them, with the vacuum along +z. The slab is periodic in its plane, so two bonded atoms may be printed a cell apart. The minima and saddles are r²SCAN+rVV10's.", "the path's start": "O89 8.88 3.26 12.45; O95 9.01 0.77 13.73; In114 8.96 2.99 14.58; O122 6.90 2.14 14.89; O123 8.98 5.10 14.84; O124 10.94 2.32 14.93; O130 10.62 -0.63 16.22; Sn138 9.36 -0.59 17.67; C140 9.93 -2.25 18.99; N153 7.41 -0.62 16.83; C161 9.05 1.49 19.86; N162 9.58 1.30 18.51; C163 10.91 1.89 18.36; H164 8.07 1.03 19.96; H165 8.94 2.56 20.06; H166 9.71 1.07 20.63; H167 11.65 1.45 19.05; H168 11.25 1.78 17.33; H169 10.85 2.97 18.57; O170 8.41 2.99 16.80; H171 8.81 2.31 17.44; H172 7.56 2.62 16.48", "the saddle": "O89 8.88 3.26 12.46; O95 9.02 0.76 13.71; In114 8.96 2.96 14.60; O122 6.85 2.14 14.81; O123 8.97 5.08 14.90; O124 10.98 2.33 14.88; O130 10.67 -0.51 16.26; Sn138 9.37 -0.33 17.64; C140 9.97 -1.91 19.07; N153 7.41 -0.50 16.87; C161 9.44 1.77 20.01; N162 9.84 1.57 18.62; C163 11.21 2.03 18.32; H164 8.40 1.46 20.15; H165 9.52 2.83 20.27; H166 10.07 1.19 20.69; H167 11.95 1.40 18.82; H168 11.35 2.01 17.24; H169 11.32 3.06 18.67; O170 8.64 2.40 16.67; H171 9.19 2.14 17.86; H172 7.68 2.33 16.52", "the path's end": "O89 8.87 3.27 12.43; O95 9.08 0.78 13.72; In114 8.93 2.98 14.54; O122 6.89 2.16 14.83; O123 8.96 5.08 14.91; O124 10.96 2.39 14.90; O130 10.70 -0.19 16.47; Sn138 9.40 0.79 17.53; C140 9.20 0.61 19.73; N153 7.69 -0.37 16.69; C161 10.76 3.88 18.12; N162 11.09 2.53 17.63; C163 12.46 2.18 17.99; H164 9.76 4.15 17.77; H165 11.47 4.62 17.73; H166 10.79 3.91 19.21; H167 12.59 2.15 19.07; H168 12.69 1.19 17.58; H169 13.17 2.92 17.60; O170 8.53 2.45 16.74; H171 11.07 2.57 16.58; H172 7.64 2.25 16.37"}, "notes_on_the_results": {"doubts": ["The path's start lies 0.67 eV above the adsorbed complex. No path up to it was converged, so a higher saddle may lie there. Or a much easier way may start from that complex."]}, "run_times": ["search for the lowest product with the learned potential PET-MAD and D3(BJ), 2 runs (172 to 179 atoms): 671 to 988 s each on 16 vCPUs (AMD EPYC).", "first guesses at the step's saddles with the learned potential PET-MAD and D3(BJ), 2 runs (172 to 179 atoms): 668 to 994 s each on 16 vCPUs (AMD EPYC, Intel Xeon).", "relaxations with a learned potential, and not DFT, 3 runs (162 to 172 atoms): 36 to 52 s each on one shared H100.", "checks of the proposed structures with the learned potential PET-MAD and D3(BJ), 3 runs (172 to 179 atoms): 72 to 832 s each on 8 vCPUs (AMD EPYC, Intel Xeon).", "r²SCAN+rVV10 relaxation in our DFT code, with the learned potential PET-MAD choosing the steps, 16 runs (138 to 172 atoms): 62 to 485 s each on 16 vCPUs (AMD EPYC, Intel Xeon, Intel Xeon Platinum 8488C).", "r²SCAN+rVV10 single point in our DFT code, with a search for lower electronic states, 22 runs (138 to 172 atoms): 74 to 292 s each on 16 vCPUs (AMD EPYC, AMD EPYC 9755, Intel Xeon, Intel Xeon Platinum 8488C).", "r²SCAN+rVV10 relaxation of a molecule in our DFT code, with the learned potential PET-MAD choosing the steps (41 atoms): 99 s on 16 vCPUs (Intel Xeon).", "r²SCAN+rVV10 single point of a molecule in our DFT code, with a search for lower electronic states (41 atoms): 117 s on 16 vCPUs (Intel Xeon).", "relaxations with the learned potential PET-MAD and D3(BJ), 2 runs (162 to 169 atoms): 126 to 310 s each on 16 vCPUs (AMD EPYC, Intel Xeon).", "search for the step's paths with the learned potential PET-MAD and D3(BJ) (172 atoms): 5,717 s on 16 vCPUs (Intel Xeon).", "searches for saddles and their ends with a learned potential, and not DFT, 3 runs (172 atoms): 14 to 466 s each on one shared H100.", "turning groups about their bonds, with no energies: 4 s on 4 vCPUs (Intel Xeon).", "r²SCAN+rVV10 relaxation of a molecule in our DFT code, with the learned potential PET-MAD choosing the steps, 5 runs (3 to 10 atoms): 12 to 63 s each on 8 vCPUs (AMD EPYC).", "r²SCAN+rVV10 single point of a molecule in our DFT code, with a search for lower electronic states, 5 runs (3 to 10 atoms): 15 to 37 s each on 8 vCPUs (AMD EPYC, AMD EPYC 9755).", "r²SCAN+rVV10 search for saddles and their ends in our DFT code, with the learned potential PET-MAD choosing the steps, 2 runs (172 atoms): 533 to 1,275 s each on 16 vCPUs (AMD EPYC).", "rev-vdW-DF2 single point in our DFT code, with a search for lower electronic states, 2 runs (162 to 169 atoms): 103 to 166 s each on 16 vCPUs (Intel Xeon, Intel Xeon 6975P-C).", "RPBE single point in our DFT code, with a search for lower electronic states, 2 runs (162 to 169 atoms): 58 to 61 s each on 16 vCPUs (AMD EPYC).", "HSE06-D3(BJ) single point in our DFT code, with a search for lower electronic states, 2 runs (162 to 169 atoms): 26 to 27 s each on one H100.", "ωB97M-V single point in our DFT code, with a search for lower electronic states, 2 runs (162 to 169 atoms): 41 to 43 s each on one H100.", "rev-vdW-DF2 single point of a molecule in our DFT code, with a search for lower electronic states, 3 runs (3 to 10 atoms): 11 to 33 s each on 8 vCPUs (AMD EPYC, Intel Xeon).", "RPBE single point of a molecule in our DFT code, with a search for lower electronic states, 3 runs (3 to 10 atoms): 6 to 16 s each on 8 vCPUs (AMD EPYC).", "HSE06-D3(BJ) single point of a molecule in our DFT code, with a search for lower electronic states, 3 runs (3 to 10 atoms): 12 to 33 s each on 8 vCPUs (AMD EPYC).", "ωB97M-V single point of a molecule in our DFT code, with a search for lower electronic states, 3 runs (3 to 10 atoms): 34 to 94 s each on 8 vCPUs (AMD EPYC).", "rev-vdW-DF2 single points on 4 structures in our DFT code, with a search for lower electronic states, 2 runs (172 atoms): 271 to 526 s each on 16 vCPUs (AMD EPYC).", "RPBE single points on 4 structures in our DFT code, with a search for lower electronic states, 2 runs (172 atoms): 205 to 323 s each on 16 vCPUs (AMD EPYC).", "HSE06-D3(BJ) single points on 4 structures in our DFT code, with a search for lower electronic states, 2 runs (172 atoms): 91 to 101 s each on one H100.", "ωB97M-V single points on 4 structures in our DFT code, with a search for lower electronic states, 2 runs (172 atoms): 167 to 194 s each on one H100.", "r²SCAN+rVV10 force constants by finite differences in our DFT code, 10 runs (162 to 172 atoms): 788 to 3,745 s each on 16 vCPUs (AMD EPYC, Intel Xeon, Intel Xeon 6975P-C, Intel Xeon Platinum 8488C).", "r²SCAN+rVV10 force constants by finite differences in our DFT code, 3 runs (3 to 10 atoms): 35 to 130 s each on 8 vCPUs (AMD EPYC).", "search for paths from the adsorbed complex with the learned potential PET-MAD and D3(BJ) (172 atoms): 3,378 s on 8 vCPUs (AMD EPYC).", "r²SCAN+rVV10 search for a saddle in our DFT code, with the learned potential PET-MAD choosing the steps (172 atoms): 317 s on 16 vCPUs (AMD EPYC)."]}